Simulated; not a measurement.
{"formula": "MoSeS", "space_group": "P-6m2", "property": "lattice thermal conductivity", "of": {"temperature_K": 600}, "method": {"name": "the phonons' Boltzmann equation with three-phonon, four-phonon and isotope scattering, and wave-like tunnelling between branches, on forces from r²SCAN+rVV10", "program": "The DFT code, phono3py 4.13 and FourPhonon 1.3, with our own scripts for the force constants", "known_error": "In our test of r²SCAN+rVV10 near 300 K on 14 crystals of layers or chains, and none of molecules, it was typically a factor of 1.4 from the measured value, and mostly too high."}, "notes": ["Se and S are ordered here on sites with like surroundings, over which a real sample may mix them at random. The conductivity is the ordered model's. Scattering by disorder is left out, so the disordered alloy's may be several times lower, above all where it mixes unlike masses.", "The conductivity is a mean over directions, for the perfect lattice as it is at 0 K, whether or not that survives to this temperature.", "The force constants were fitted to the forces in 124 randomly displaced supercells, with Born charges found by perturbation theory with r²SCAN.", "Across weak bonds the value is the least sure: in three layered crystals, other random supercells moved it by 11 to 24%, and the ratio of the best direction to the worst by up to 37%.", "The strongest bonds set the cubic forces' share, which says little of a loosely held atom.", "The carriers' medians are weighted by the heat that each mode carries, and that of the free path needn't be the product of the other two. These medians follow whichever modes still carry the heat, so more scattering can raise them.", "The carriers' speed along a direction is only its part that way, and the figures that name no direction are of the mean.", "Branches are counted from the lowest at each wavevector.", "The phonons' mesh has 2,205 wavevectors, and a listed mode's share of the heat is that of all its equivalent wavevectors together. The modes nearest Γ also stand for the longer waves that the mesh misses, so their shares, and those of the lowest frequencies, depend on the mesh.", "The grains' walls are taken to scatter every phonon. The values by axis within one grain have the bulk crystal's tunnelling.", "An element's sites are numbered in the order in which the structure lists them.", "Wavevectors q are in the reciprocal axes of the conventional cell."], "caution": "The crystal's structure or ground state is in some doubt; see the notes after the results.", "structure": {"cell": {"a": 3.237, "c": 12.767}, "sites": [["Mo", "1a", 0, 0, 0], ["Mo", "1d", "1/3", "2/3", 0.5], ["Se", "2g", 0, 0, 0.3683], ["S", "2h", "1/3", "2/3", 0.1203]], "relaxed_in": "r²SCAN+rVV10", "starting_structure": "a calculated one from the Materials Project"}, "values": {"conductivity_W_per_m_K": 23, "conductivity_by_axis_W_per_m_K": {"a": 34, "b": 34, "c": 0.7}, "isotopically_pure_conductivity_W_per_m_K": 24, "conductivity_in_100_nm_grains_W_per_m_K": 13, "conductivity_by_axis_within_one_100_nm_grain_W_per_m_K": {"a": 20, "b": 20, "c": 0.33}, "frequency_below_which_heat_is_carried_in_100_nm_grains_cm-1": {"50%": 105, "90%": 167}, "percent_of_heat_by_the_lowest_three_branches_in_100_nm_grains": 46, "lattice_thermal_diffusivity_mm2_per_s": 11, "isochoric_heat_capacity_MJ_per_m3_K": 2.07, "heat_carriers": {"median_free_path_nm": 67, "median_speed_km_per_s": 3.3, "median_lifetime_ps": 15, "percent_of_heat_capacity_that_carries_half_the_heat": 3.9}, "heat_carriers_along_the_best_direction": {"median_speed_km_per_s": 2.8, "median_lifetime_ps": 15, "percent_of_heat_capacity_that_carries_half_the_heat": 2.5}, "heat_carriers_along_the_worst_direction": {"median_speed_km_per_s": 1.5, "median_lifetime_ps": 43, "percent_of_heat_capacity_that_carries_half_the_heat": 0.05}, "frequency_below_which_heat_is_carried_cm-1": {"50%": 90, "90%": 153}, "percent_of_heat_by_frequency_cm-1": {"0 to 40": 17, "40 to 60": 13, "60 to 80": 14, "80 to 100": 15, "100 to 120": 12, "120 to 140": 13, "140 to 160": 9, "160 to 180": 4, "over 180": 4}, "percent_of_heat_by_branch": {"1": 14, "2": 14, "3": 20, "4": 16, "5": 15, "6": 17, "7 to 18": 4}, "modes_that_carry_the_most_heat": [{"branch": 3, "at": "q = (1/21, 0, 1/5)", "equivalent_wavevectors": 12, "frequency_cm-1": 34, "speed_km_per_s": 5.2, "lifetime_ps": 91, "percent_of_heat": 3.4}, {"branch": 3, "at": "q = (1/21, 0, 0)", "equivalent_wavevectors": 6, "frequency_cm-1": 33, "speed_km_per_s": 5.5, "lifetime_ps": 100, "percent_of_heat": 2.5}, {"branch": 6, "at": "q = (2/21, 1/21, 2/5)", "equivalent_wavevectors": 24, "frequency_cm-1": 97, "speed_km_per_s": 5.6, "lifetime_ps": 16, "percent_of_heat": 1.1}, {"branch": 2, "at": "q = (1/21, 0, 1/5)", "equivalent_wavevectors": 12, "frequency_cm-1": 22, "speed_km_per_s": 3.3, "lifetime_ps": 72, "percent_of_heat": 1.1}, {"branch": 4, "at": "q = (1/21, 0, 2/5)", "equivalent_wavevectors": 12, "frequency_cm-1": 34, "speed_km_per_s": 3.9, "lifetime_ps": 59, "percent_of_heat": 1.1}, {"branch": 2, "at": "q = (1/21, 0, 0)", "equivalent_wavevectors": 6, "frequency_cm-1": 20, "speed_km_per_s": 3.5, "lifetime_ps": 110, "percent_of_heat": 1.1}, {"branch": 5, "at": "q = (1/21, 1/21, 1/5)", "equivalent_wavevectors": 12, "frequency_cm-1": 55, "speed_km_per_s": 4.8, "lifetime_ps": 34, "percent_of_heat": 1.0}, {"branch": 6, "at": "q = (2/21, 1/21, 1/5)", "equivalent_wavevectors": 24, "frequency_cm-1": 97, "speed_km_per_s": 5.5, "lifetime_ps": 14, "percent_of_heat": 1.0}], "heat_capacity_weighted_anharmonic_linewidth_percent_of_frequency": 0.56, "cubic_forces_at_classical_thermal_displacements_percent_of_harmonic": 17, "four_phonon_percent_of_heat_carrying_phonons_scattering": 4, "tunnelling_percent_of_conductivity": 0}, "ground_state": {"method": "r²SCAN+rVV10", "program": "dft", "energy_above_hull_meV_per_atom": 13, "magnetic_order": "none"}, "notes_on_the_results": {"notes": ["The conductivity would be 6% higher without four-phonon scattering, and 18% lower in the relaxation-time approximation.", "Our own correction for the longest sound waves, which phono3py's mesh samples poorly, gives 4% of the conductivity.", "By the fitted force constants, the lowest optical mode at Γ is 28 cm⁻¹, moving the atoms mostly perpendicular to c, with 52% of its kinetic energy on Mo (37% on Mo1 and 15% on Mo2), 24% on S and 24% on Se; and the lowest mode of the waves that double the cell, at A, is 17 cm⁻¹, moving the atoms mostly perpendicular to c, with 62% of its kinetic energy on Se and 38% on Mo (38% on Mo2). Under 40 cm⁻¹ the fit can be off by tens of cm⁻¹, and can hide a weak instability.", "A separate calculation of its harmonic spectrum, by frozen waves, found no imaginary mode at its own wavevectors.", "The remaining notes are on the crystal's structure and ground state.", "The crystal's relaxation moved far from the starting structure.", "The crystal's relaxation began in space group Amm2 with 6 atoms in the primitive cell, and ended within 0.03 Å of the higher symmetry of space group P-6m2.", "At its size, the gap in r²SCAN+rVV10 is typically 20 to 40% too narrow, by our tests, and can be under half the real one."]}, "run_times": {"this_property": ["Drawing of randomly displaced supercells: 1 s on 4 vCPUs (AMD EPYC).", "r²SCAN+rVV10 single point, 94 runs: from 8 s (24 atoms, 18 k-points) to 20 s (30 atoms, 20 k-points) on 16 vCPUs (AMD EPYC), summing to 19 min.", "r²SCAN+rVV10 single point, 34 runs: from 14 s (18 atoms, 20 k-points) to 28 s (24 atoms, 15 k-points) on 4 vCPUs (AMD EPYC), summing to 10 min.", "r²SCAN DFPT permittivity and Born charges with their ground state (6 atoms, 200 k-points, further k-points of its own for the field's response): 27 s on 16 vCPUs (AMD EPYC).", "phono3py and FourPhonon, phonon Boltzmann transport with three-phonon scattering and randomly sampled four-phonon processes, after a fit of force constants to given forces (6 atoms, 2,205 three-phonon q-points): 4.3 min on 16 vCPUs (Intel Xeon).", "Together these used 7.0 vCPU-hours."]}}